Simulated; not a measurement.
{"formula": "Ti5MoRh4", "space_group": "P4/mmm", "property": "Bader charges", "method": {"name": "r²SCAN, with Bader's analysis of the density", "program": "our DFT code", "known_error": "In our tests on over 100 crystals, our DFT code's and VASP's mean charges of an element differed by 0.01 e in the median, and by about 0.3 e at most, in perchlorates, where our DFT code's match a calculation with all the electrons."}, "notes": ["Sites are numbered by element in the order of the structure's list, and are given only where an element's atoms differ by 0.05 e or more.", "A Bader charge is not an oxidation state: in a salt it's usually smaller, and in an alloy it also counts how the atoms share the space.", "Our own script averages the atoms' charges, and gives any maximum of the density on a bond between two like atoms of a non-metal or metalloid to those atoms.", "Electrons between the atoms, as in an electride, count as an atom's unless the density has a maximum there."], "structure": {"cell": {"a": 3.13, "c": 15.234}, "sites": [["Ti", "1a", 0, 0, 0], ["Ti", "2g", 0, 0, 0.1988], ["Ti", "2g", 0, 0, 0.4016], ["Mo", "1d", 0.5, 0.5, 0.5], ["Rh", "2h", 0.5, 0.5, 0.0983], ["Rh", "2h", 0.5, 0.5, 0.2932]], "relaxed_in": "r²SCAN", "starting_structure": "a calculated one from the Alexandria database"}, "values": {"mean_charges_e": {"Ti": 1.38, "Mo": -1.1, "Rh": -1.45}, "charges_of_unlike_sites_e": {"Ti1": 1.46, "Ti2": 1.48, "Ti3": 1.24}, "mean_basin_volumes_Å3": {"Ti": 9.7, "Mo": 20.0, "Rh": 20.2}}, "ground_state": {"method": "r²SCAN", "program": "our DFT code", "energy_above_hull_meV_per_atom": 50, "magnetic_order": "none"}, "run_times": {"this_property": ["Our DFT code, r²SCAN single point with Bader charges (10 atoms, 576 k-points): 23 s on 4 vCPUs (AMD EPYC)."]}}